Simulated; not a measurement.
{"formula": "Ca2CuZn3Ge4", "space_group": "P-4m2", "property": "orbital make-up of the electronic states", "method": {"name": "r²SCAN, with Löwdin's projections of the states", "program": "our DFT code", "known_error": "In our tests on 61 crystals, our DFT code and VASP agreed within 0.05 eV on a centre and 1 point on a share nine times in ten, but another choice of orbitals often changes a share by 10 to 60% of itself, and typically moves a centre by 0.1 eV, or by 0.3 for an early metal's d and 0.7 for a metal's p."}, "notes": ["Our DFT code projects the states on free atoms' orbitals, made orthogonal by Löwdin's method, and our own script averages over energy, so counts and shares are approximate.", "A shell's centre is the mean energy of the middle 80% of its filled states, over all its element's atoms, and its marks are the means around their 10% and 90% points. Its count includes its share of the bonds, so a formally empty shell has one too.", "In our tests against measurement (in arXiv:1505.05245 and arXiv:2007.11150), r²SCAN put the d states of Zn and Cd 1.6 to 3.2 eV too high.", "Energies are from the Fermi level, and states are counted down to −12 eV, or −17 for Zn 3d, Ge 4s and Ge 4p. A shell may have gaps between its marks, so its centre is a mean and needn't be a level. Weight in a distant band can pull a mark far out, and the centre too.", "Densities of states are of both spins, and are converged to about 5%, except beside narrow peaks and in dips. Those at the Fermi level are averaged over about 0.1 eV, so beside a steep edge they take in its tail.", "The rest of the states lies in shells that aren't named, such as most elements' outer s, or in no orbital, as between the atoms. Most metals' empty p shells aren't projected on, so their neighbours' counts and shares take in part of that weight.", "The empty d shell of Ca is projected on for the shares, and not for the counts.", "The d shell of Ca is wide enough to take in part of the neighbours' states, so its weight at the Fermi level can be too high."], "values": {"filled_shells": {"Cu 3d": {"electrons_per_atom": 9.8, "centre_eV": -3.09, "lower_mark_eV": -3.8, "upper_mark_eV": -2.0}, "Zn 3d": {"electrons_per_atom": 9.9, "centre_eV": -7.8, "lower_mark_eV": -8.1, "upper_mark_eV": -7.4}, "Ge 4s": {"electrons_per_atom": 1.7, "centre_eV": -8.6, "lower_mark_eV": -11.1, "upper_mark_eV": -3.1}, "Ge 4p": {"electrons_per_atom": 3.7, "centre_eV": -3.03, "lower_mark_eV": -7.0, "upper_mark_eV": -0.7}}, "states_at_the_fermi_level_per_eV_per_atom": 0.24, "mean_states_per_eV_per_atom_in_ranges_from_the_fermi_level": {"−1.5 to 0 eV": 0.37, "−0.3 to 0 eV": 0.28, "0 to 0.3 eV": 0.16, "0 to 1.5 eV": 0.18}, "shares_at_the_fermi_level_percent": {"Ge 4p": 59, "Ca 3d": 17, "Ge 4s": 7, "Cu 3d": 6, "Zn 3d": 2, "the rest": 10}, "states_at_the_fermi_level_per_eV_per_atom_of_its_element": {"Ca 3d": 0.2, "Cu 3d": 0.13, "Zn 3d": 0.014, "Ge 4s": 0.042, "Ge 4p": 0.36}}, "structure": {"cell": {"a": 4.182, "c": 10.659}, "sites": [["Ca", "2g", 0, 0.5, 0.2393], ["Cu", "1a", 0, 0, 0], ["Zn", "1b", 0.5, 0.5, 0], ["Zn", "2g", 0, 0.5, 0.641], ["Ge", "1c", 0.5, 0.5, 0.5], ["Ge", "1d", 0, 0, 0.5], ["Ge", "2g", 0, 0.5, 0.8685]], "relaxed_in": "r²SCAN", "starting_structure": "a calculated one from the Alexandria database"}, "ground_state": {"method": "r²SCAN", "program": "our DFT code", "energy_above_hull_meV_per_atom": 38, "magnetic_order": "none"}, "notes_on_the_results": {"notes": ["Within 1.5 eV of the Fermi level the density of states, per eV and atom and averaged over about 0.1 eV, is highest (0.50) at the lower end of that range. Within 1.5 eV of the Fermi level it is lowest (0.13) at +0.30 eV."]}, "run_times": {"this_property": ["Our DFT code, r²SCAN single point with density of states, 2 runs (10 atoms, 324 k-points, 1,792-point k-mesh for the density of states): 27 to 31 s each on 16 vCPUs (AMD EPYC).", "Of these, the runs added for the analysis of the shells (methods run: r²SCAN) used 8.3 vCPU-minutes.", "Of these, the runs added for the analysis of the Fermi level (methods run: r²SCAN) used 7.2 vCPU-minutes.", "A calculation may also rest on runs that weren't added for it."]}}